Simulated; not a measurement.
{"formula": "CoRuAl2", "space_group": "P4/mmm", "property": "magnetic ground state among collinear orders", "method": {"name": "r²SCAN", "program": "dft", "known_error": "On metals of V to Ni other than oxides and halides in our tests, it told rightly whether a magnet has a net moment or is an antiferromagnet in 82 of 96, made strong magnets' net moments 14% too large on average, and gave moments to 13 of 22 that have no magnetic order. Its competing phases and elements may have used any of our builds. Put on one zero, their energies agreed within 0.13 meV per atom in nine of ten, but about one magnetic run in fifty ended in another state."}, "notes": ["The moments are spins alone, and a site's is that within a sphere whose radius is about 0.4 of its atom's shortest bond.", "r²SCAN puts the magnetic metals Cr, Fe and Co too low in energy beside many of their compounds, so one that has been made can seem unstable, most of all where that element is among its competing phases.", "Plain r²SCAN's moments in the antiferromagnetic metals that we tested were about right where the measured ones are large, but 1 to 2 μB too high where those are about 2 μB or less. Plain r²SCAN also gives moments, small or large, to many metals that have no magnetic order."], "caution": "Some of these results are doubtful; see the notes after them.", "structure": {"cell": {"a": 4.095, "c": 2.974}, "sites": [["Co", "1a", 0, 0, 0], ["Ru", "1c", 0.5, 0.5, 0], ["Al", "2e", 0, 0.5, 0.5]], "relaxed_in": "r²SCAN", "starting_structure": "a calculated one from the Open Quantum Materials Database"}, "values": {"magnetic_order": "antiferromagnetic", "kind_of_order_is_decided_in_this_method": true, "net_moment_μB_per_formula_unit": 0.0, "site_moments_μB": {"Co": [0.74, -0.74]}, "list_of_orders": [{"order": "spins opposed in all of the Co–Co pairs at 2.95 Å and half at 4.10 Å (0.5 μB on Co)", "energy_meV_per_magnetic_atom": -3.6}, {"order": "no moments", "energy_meV_per_magnetic_atom": 0}, {"order": "the ground state's order (spins opposed in none of the Co–Co pairs at 2.95 Å and half at 4.10 Å)", "energy_meV_per_magnetic_atom": 1.2}]}, "ground_state": {"method": "r²SCAN", "program": "dft", "energy_above_hull_meV_per_atom": 9}, "notes_on_the_results": {"notes": ["By their coarse meshes of k-points, the list's energies can be several meV off.", "The crystal lies 9 meV per atom above another structure of this formula, one from the Materials Project in space group Fm-3m.", "Spins are parallel out to 2.97 Å, and opposed in half of the Co–Co pairs at 4.09 Å and in half at 5.06 Å. The spins form alternating (100) layers, 4.1 Å apart. DFT often gives a metal weak moments that the real one lacks, so this one's may not be real.", "This is the lowest state found from nine collinear starts. The list's distances and energies, per Co, are from rougher runs with fewer k-points, on the structure relaxed from parallel spins. With the two compared states relaxed and with the full k-points, this state lies 6.9 meV per Co below the state without moments. The order that is lowest in the list ends 4.4 meV per Co above this one."]}}